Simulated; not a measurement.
{"material": "amorphous Ta₈₀Bi₂₀ oxide", "nominal_atomic_percent": {"Bi": 6.06, "O": 69.7, "Ta": 24.24}, "how_its_cells_were_made": "The learned potential PET-MAD-S 1.6 cooled 6 melts of about 99 atoms (starting temperature 4000 to 4400 K) at 87 to 96 K/ps, with its pressure corrected to DFT's, to 45% of their starting temperature, and then to 300 K in a few ps. VASP, in r²SCAN+rVV10 without spin, then relaxed each glass's atoms and volume at 0 K. Springs kept the hot anions from pairing. So fast a quench leaves more disorder than a real glass has, and the composition may really crystallise or unmix.", "cell": "Number 5 of 6. One cell's values scatter about the glass's.", "atoms_in_the_cell": {"Bi": 6, "O": 69, "Ta": 24}, "structure": {"method": "A learned potential's quench, last relaxed in r²SCAN+rVV10 by our DFT code.", "cubic_cell_side_angstrom": 11.105, "positions_angstrom": {"Bi": [[5.98, 8.62, 2.35], [0.57, 8.52, 7.87], [1.87, 1.19, 6.82], [2.5, 2.28, 2.66], [10.89, 4.35, 7.5], [1.7, 10.89, 10.68]], "O": [[2.67, 4.76, 9.55], [6.5, 6.12, 7.85], [3.6, 10.0, 9.74], [0.36, 6.37, 8.39], [6.89, 0.34, 5.97], [8.57, 9.45, 4.12], [3.96, 6.81, 0.93], [9.37, 10.43, 6.92], [6.5, 3.48, 7.24], [10.96, 1.85, 6.8], [6.46, 6.6, 1.22], [2.6, 7.15, 4.73], [8.17, 1.6, 2.31], [8.32, 1.56, 8.01], [6.49, 3.34, 10.05], [5.49, 0.84, 8.75], [9.55, 10.73, 9.7], [2.32, 7.61, 9.57], [10.65, 2.53, 1.63], [8.7, 8.33, 9.48], [0.18, 8.99, 10.54], [0.89, 2.28, 4.08], [5.02, 9.45, 0.65], [1.74, 5.05, 3.17], [4.89, 1.91, 6.25], [9.93, 10.5, 1.44], [4.41, 10.46, 5.6], [2.42, 9.24, 0.81], [10.52, 6.23, 4.16], [6.78, 4.99, 5.11], [10.85, 1.99, 9.43], [4.52, 5.33, 3.29], [7.12, 8.4, 7.14], [9.28, 3.59, 4.28], [6.51, 9.69, 9.58], [5.16, 7.57, 9.69], [6.09, 2.48, 4.12], [6.45, 10.78, 3.29], [6.17, 0.98, 0.45], [5.09, 7.93, 5.3], [8.11, 5.81, 2.91], [4.5, 5.42, 6.0], [2.5, 8.7, 6.96], [6.45, 3.96, 1.62], [10.27, 5.41, 1.7], [1.79, 9.99, 4.62], [3.68, 1.18, 10.86], [7.86, 7.16, 5.17], [1.43, 2.7, 0.04], [3.85, 0.93, 3.53], [3.52, 3.44, 4.69], [3.95, 3.94, 0.6], [0.66, 8.26, 2.66], [11.02, 4.72, 10.32], [9.81, 0.51, 3.93], [1.63, 0.32, 1.98], [9.25, 7.51, 0.74], [9.03, 3.95, 8.93], [0.85, 10.93, 8.16], [1.46, 4.86, 6.04], [1.36, 6.43, 0.73], [7.69, 9.56, 1.36], [7.54, 6.07, 10.06], [2.59, 2.27, 8.52], [3.66, 9.07, 3.18], [8.77, 1.84, 10.85], [9.25, 5.2, 6.52], [8.66, 4.09, 0.45], [10.2, 8.05, 6.22]], "Ta": [[3.0, 2.91, 10.27], [6.97, 7.87, 9.03], [5.32, 3.62, 5.39], [5.0, 5.24, 1.55], [5.24, 10.9, 10.36], [8.48, 10.78, 2.69], [6.56, 1.49, 7.39], [2.74, 5.29, 4.84], [10.33, 3.04, 10.89], [8.35, 5.91, 1.06], [8.68, 8.98, 5.95], [9.56, 9.3, 11.02], [8.91, 5.47, 4.65], [6.18, 6.64, 6.01], [10.03, 0.68, 8.19], [3.7, 8.15, 10.75], [1.93, 9.67, 2.71], [1.35, 5.95, 10.02], [3.3, 8.92, 5.3], [7.31, 2.46, 0.74], [7.32, 4.5, 8.89], [0.52, 6.33, 2.49], [10.24, 2.23, 3.43], [5.38, 0.63, 4.55]]}}, "density": {"method": "The volume that VASP's r²SCAN+rVV10 gave after the learned potential's quench.", "known_error": "It was 4% from the measured density (root mean square) in 45 oxide glasses and dense films.", "g_per_cm3": 8.13}, "thermal_conductivity": {"method": "Calculated by the harmonic theory of Allen and Feldman, in r²SCAN+rVV10 without spin, by our plane-wave PAW DFT code. That relaxed the cell's atoms again at its volume, to 0.003 eV/Å, and found its force constants by perturbation theory, at 500 eV and Γ. They were interpolated to 4×4×4 wavevectors, with the long-ranged forces of the Born charges. A mode's diffusivity sums its couplings to the others by the heat flux, and we gave that sum's delta function a Gaussian's standard deviation of 1.1 meV, which is four spacings of the lower half of the modes. The modes have Bose–Einstein statistics, and the structure is frozen at every temperature. Anharmonicity, the long free paths of sound waves, any electrons' heat and a film's interfaces are left out.", "known_error": "It usually reads low, and it failed its check on films. For about 55 bulk oxide glasses at room temperature, it gave a median 0.8 of the measured value, and 0.65 to 1.1 for eight in ten. About a quarter of those were measured as diffusivities, which we multiplied by our own heat capacities. For 19 oxide and nitride films the median was 0.8 too, but that range was 0.5 to 1.6, and it predicted the changes between one laboratory's films no better than assuming none. In–Zn and In–Ga–Zn oxides read 0.45 to 0.75, and no oxide of Hf or Zr could be checked. Other temperatures are nearly unchecked, and the cold values can be much lower still, as Si₃N₄'s was at 100 K.", "at_300_k_w_per_m_k": 0.685, "along_x_y_and_z_at_300_k_w_per_m_k": [0.644, 0.791, 0.621], "by_temperature_w_per_m_k": {"100 K": 0.371, "150 K": 0.49, "200 K": 0.577, "250 K": 0.639, "300 K": 0.685, "400 K": 0.745, "500 K": 0.78, "600 K": 0.802}}, "dielectric_response": {"method": "Perturbation theory in r²SCAN+rVV10 by our DFT code, on a shifted 2×2×2 mesh, with the ions' part from the harmonic modes at Γ. One soft mode can dominate that part in a cell.", "known_error": "These weren't themselves checked against measurements. In 356 oxide cells both constants were a median 2% above those of a method in VASP, whose static constant erred by about 25% against measured oxides. That one was 1.6 to 1.8 times too high for five of nine films with much La or Zr, and only 0.4 to 0.6 of the four highest measured constants, those of Nb₂O₅, SrTa₂O₆, LaLuO₃ and a bismuth borate.", "electronic_dielectric_constant": 4.64, "static_dielectric_constant": 25.8, "mean_born_charges_e": {"Bi": 4.46, "O": -2.56, "Ta": 6.23}}, "run_times": ["r²SCAN+rVV10 relaxation, perturbation theory with a field and Allen–Feldman sums in our DFT code (99 atoms): 459 s on 16 vCPUs (AMD EPYC)."]}